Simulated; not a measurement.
{"formula": "KFeP2O7", "space_group": "P2_1/c", "property": "magnetocrystalline anisotropy and orbital moments", "method": {"name": "r²SCAN with spin–orbit coupling, in the projected form, by second variation, without the spins' canting", "program": "dft", "known_error": "On insulators with first-row d³ or high-spin d⁵ ions in our tests, it missed the measured anisotropy by up to 0.35 meV per magnetic atom. On eight of those in the DFT code, second variation missed by up to 0.13 meV, which was half of that crystal's measured value, and gave the wrong sign for one with a tiny anisotropy. r²SCAN has no unique form for spins that can tilt. On 60 random magnets with small cells, in the DFT code but with older PAW data and coarser k-meshes, the spin–orbit part in its multicollinear form, which we trust less, differed from the projected form's by a median of 21%, and had the other sign for 6."}, "notes": ["These values belong to the calculated collinear order, which may well not be the real one, and another order would have others.", "The anisotropy is for 0 K, and includes the dipolar energy. We haven't tested the orbital moments against measurements.", "An element's sites are numbered as they come in the structure.", "The remaining notes are on the crystal's structure and ground state.", "In our tests on oxides, the gap in r²SCAN with a U missed measured ones by 0.5 eV on average, and was about as often too wide as too narrow.", "r²SCAN+U can choose the wrong magnetic order, or give one to a crystal that really has none."], "caution": "Some of these results are doubtful; see the notes after them.", "values": {"anisotropy_constant_MJ_per_m3": 0.033, "anisotropy_energy_meV_per_magnetic_atom": 0.03, "easy_axis": "[1 0 0.48]", "hard_axis": "b", "direction_is_clear_of_the_known_error": false, "orbital_moments_μB": {"spins along [1 0 0.48]": {"Fe": 0.013}, "spins along [1 0 −3]": {"Fe": 0.013}}}, "structure": {"cell": {"a": 7.361, "b": 10.065, "c": 8.238, "beta": 106.59}, "sites": [["K", "4e", 0.1758, 0.1776, 0.0539], ["Fe", "4e", 0.2355, 0.5993, 0.2607], ["P", "4e", 0.1333, 0.5967, 0.8304], ["P", "4e", 0.4426, 0.6381, 0.6918], ["O", "4e", 0.0025, 0.0065, 0.2218], ["O", "4e", 0.0798, 0.7341, 0.7538], ["O", "4e", 0.1428, 0.5911, 0.0141], ["O", "4e", 0.3206, 0.6074, 0.5144], ["O", "4e", 0.3421, 0.562, 0.8164], ["O", "4e", 0.3588, 0.0808, 0.7677], ["O", "4e", 0.4533, 0.7155, 0.2416]], "relaxed_in": "r²SCAN+U (U = 2.5 eV on Fe)", "starting_structure": "a measured one from the Crystallography Open Database"}, "ground_state": {"method": "r²SCAN+U", "program": "dft", "energy_above_hull_meV_per_atom": 0, "magnetic_order": "antiferromagnetic"}, "notes_on_the_results": {"notes": ["In the calculated order, spins are parallel out to 5.09 Å, and opposed in all of the Fe–Fe pairs at 5.12 Å and in all at 6.09 Å. The real crystal's pattern can be another.", "Spin–orbit coupling is added to the collinear state by second variation. In r²SCAN the spin moments within atomic spheres are Fe ±3.98, O1 ±0.07, O2 ±0.07, O3 ±0.08, O4 ±0.07, O6 ±0.07, O7 ±0.07 μB. This calculation leaves out the U, so its moments and gap differ from the ground state's. Without spin–orbit coupling, and on a rough k-mesh, the gap is about 2.3 eV.", "The easiest direction comes out as [1 0 0.48]. Spins along [1 0 −3] cost 0.0299 meV per magnetic atom more, and along b, the hardest, 0.0472. The barrier between the first two is K = 0.0327 MJ/m³. K is less than semilocal functionals usually miss by in an insulator, so which direction is easier isn't settled.", "In meV per magnetic atom, the energy along [1 0 −3] less that along [1 0 0.48] is made of +0.0177 from spin–orbit coupling in second variation and +0.0122 from the dipolar fields between the atoms (without a sample's shape). Half the change in each element's spin–orbit energy is K −0.0002, Fe +0.0079, P +0.0014, O +0.0082. That splits what two elements cause together equally between them, and would add up to the first part if second order were exact.", "Orbital moments are means over a site's atoms, projected on orthogonalised (Löwdin) atomic orbitals, in second variation, and positive where parallel to the atom's spin.", "The dipolar part is summed over the spin density of the run without spin–orbit coupling. It leaves out each atom's field on itself, taking an atom to be all the points that lie nearest to it. With touching spheres as the atoms, it would be +0.0146 meV per magnetic atom, in place of +0.0122.", "In its projected form, r²SCAN sees the spin density only along the direction that is being tested, so a tilt of the spins away from that direction has no exchange field. Symmetry lets the spins cant when they lie along some of these directions. The projected form leaves out the energy of that canting, which can exceed the whole anisotropy, and reverse its sign. Second variation in the multicollinear form, which includes canting but can also give an ion a false anisotropy, above all one of spin ½, would make the whole energy along [1 0 −3] less that along [1 0 0.48] +0.053 meV per magnetic atom, in place of +0.030.", "The finest k-mesh has 160 points, with a smearing of 0.05 eV. The directions are compared by their free energies at that smearing. The PAW data and the cutoff, of 594 eV, are the defaults of the DFT code."]}, "run_times": {"this_property": ["r²SCAN single point (44 atoms, 20 k-points, spin-polarised): 35 s on 8 vCPUs (Intel Xeon).", "NumPy and SciPy, dipolar sum over the spin density: 45 s on 8 vCPUs (Intel Xeon).", "r²SCAN single point with force-theorem magnetic anisotropy, continued from the converged state, 3 runs (44 atoms, 20 k-points, spin-polarised): from 1.7 min to 6.7 min (160-point k-mesh for the non-self-consistent bands) on 8 vCPUs (Intel Xeon), summing to 14 min.", "Together these used 2.1 vCPU-hours."]}}